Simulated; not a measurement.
{"formula": "Ca8AsP3Br4", "space_group": "R-3m", "property": "Bader charges", "method": {"name": "r²SCAN+rVV10, with Bader's analysis of the density", "program": "our DFT code", "known_error": "In our tests on over 100 crystals, our DFT code's and VASP's mean charges of an element differed by 0.01 e in the median, and by about 0.3 e at most, in perchlorates, where our DFT code's match a calculation with all the electrons."}, "notes": ["A Bader charge is not an oxidation state: in a salt it's usually smaller, and in an alloy it also counts how the atoms share the space.", "Our own script averages the atoms' charges, and gives any maximum of the density on a bond between two like atoms of a non-metal or metalloid to those atoms.", "The remaining notes are on the crystal's structure and ground state.", "The gap in r²SCAN+rVV10 is typically 20 to 30% too narrow, by our tests."], "structure": {"cell": {"a": 8.455, "c": 20.892}, "sites": [["Ca", "6c", 0, 0, 0.2648], ["Ca", "18h", 0.1648, 0.8352, 0.5977], ["As", "3a", 0, 0, 0], ["P", "9e", 0.5, 0, 0], ["Br", "3b", 0, 0, 0.5], ["Br", "9d", 0.5, 0, 0.5]], "relaxed_in": "r²SCAN+rVV10", "starting_structure": "a calculated one from the Alexandria database"}, "values": {"mean_charges_e": {"Ca": 1.46, "As": -2.0, "P": -2.04, "Br": -0.88}, "mean_basin_volumes_Å3": {"Ca": 14.5, "As": 40.8, "P": 39.0, "Br": 39.3}}, "ground_state": {"method": "r²SCAN+rVV10", "program": "our DFT code", "energy_above_hull_meV_per_atom": 4, "magnetic_order": "none"}, "run_times": {"this_property": ["Our DFT code, r²SCAN+rVV10 single point with Bader charges (16 atoms, 98 k-points): 47 s on 4 vCPUs (Intel Xeon)."]}}